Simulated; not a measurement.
{"formula": "Tl2Po5", "space_group": "C2/m", "property": "optical response and colour of a metal", "method": {"name": "r²SCAN+rVV10", "program": "dft", "known_error": "In our tests on 21 metals, its reflectance near 633 nm missed the measured one by 4 percentage points in the median, but by 19 to 28 in copper, TiN and AuAl₂, and in an earlier test by 38 in VN."}, "notes": ["The spectrum is that of independent particles, without local fields or spin–orbit coupling. The free electrons' damping isn't calculated, but taken as 0.1 eV. The transitions between bands are smeared by 0.1 eV, and their lifetimes, which would smooth peaks and dips, are left out.", "A reflectance is a flat surface's at normal incidence, and the colour is that of its mirror reflection in daylight. They and ε are means over polarisations. The film is free-standing and has that mean ε, and the sunlight is AM1.5G. The sphere is far smaller than the wavelength, and a value for a range is a mean over photon energy. The dip is the lowest clear local minimum from 390 to 750 nm, and its place is only rough.", "The lowest plasmon is taken as the first energy at which ε₁ rises through zero with an ε₂ under 2, or under 5 if that zero is sharp. The strongest peak of energy loss can lie far higher. Over 8 eV ε₁ often grazes zero, so the plasmon can be many eV wide, and another zero could have counted. Its energy hasn't been tested against measurement.", "The remaining notes are on the crystal's structure and ground state.", "Nearly all the compounds of Po from which the hull is built are copies of like elements' compounds, so a missing competing phase is likelier than usual."], "values": {"unscreened_plasma_energy_of_free_electrons_eV": 3.79, "least_unscreened_plasma_energy_over_polarisations_eV": 2.45, "polarisation_of_plasmon_and_onset": "in the direction in which the crystal conducts best", "lowest_plasmon_eV": 12.68, "interband_onset_eV": null, "reflectance_percent": {"450 nm": 54, "550 nm": 53, "633 nm": 59, "650 nm": 59}, "permittivity_at_633_nm": {"ε1": -0.59, "ε2": 23}, "dip_in_reflectance": {"wavelength_nm": 390, "reflectance_percent": 50}, "interband_ε2": {"0.5 eV": 48, "0.75 eV": 20, "1 eV": 15, "1.25 eV": 17, "1.5 eV": 21, "2 eV": 22, "3 eV": 12, "5 eV": 4.8}, "plasmonic_quality_−ε1/ε2_at_633_nm": 0.03, "colour_CIELAB": {"L*": 79, "a*": 3, "b*": 0, "C*": 3}, "sunlight_absorbed_by_an_opaque_piece_percent": 42, "daylight_through_a_10_nm_film_percent": 22, "width_of_hyperbolic_range_eV": 0.63, "absorption_of_a_small_sphere_in_water_um2_per_um3": {"400 to 700 nm": 17, "700 to 1350 nm": 3.8}, "mean_interband_ε2_from_800_to_2500_nm": 21}, "structure": {"cell": {"a": 11.466, "b": 8.726, "c": 5.71, "beta": 114.13}, "sites": [["Tl", "4i", 0.283, 0, 0.6163], ["Po", "2a", 0, 0, 0], ["Po", "8j", 0.1089, 0.2695, 0.7779]], "relaxed_in": "r²SCAN+rVV10", "starting_structure": "a guess, made by putting other elements into another crystal's structure, with its cell estimated from like compounds, by learned potentials and a fit to DFT's volumes"}, "ground_state": {"method": "r²SCAN+rVV10", "program": "dft", "energy_above_hull_meV_per_atom": 38, "magnetic_order": "none"}, "notes_on_the_results": {"notes": ["The free electrons' plasma energy is 3.79 eV (5.4 at 56° from c, 2.7 along b and 2.5 at 32° from a). The plasmon is given for light polarised in the direction in which the crystal conducts best. That polarisation's ε₁ first rises through zero at 2.85 eV, but with an ε₂ of 9.1 that is too damped to count as a plasmon. The lowest zero that is sharp, or has little loss, is the plasmon at 12.68 eV.", "Up to 8 eV, the mean ε₂ of the transitions between bands has a local peak of 26 at 1.8 eV. For light polarised in the direction in which the crystal conducts best, the ε₂ of the transitions between bands is already over 1 at 0.3 eV, the lowest energy that is looked at, so no onset is given. A clear window, in which it stays under 1 just above the plasmon, is looked for only where the plasmon lies under 5 eV.", "At 633 nm, by axis, ε is −6.2 + 9.8i at 57° from a, −1.7 + 33i along b and 6.1 + 28i at 33° from c. Depending on the polarisation, the reflectance runs from 56 to 62%, a contrast of 6 points.", "The absorption of a small sphere of it in water has no strong, clear peak between 0.5 and 5 eV, but rises to 110 μm² per μm³ by 5 eV. The sphere's plasmon needs ε₁ near −3.5 and a small ε₂.", "From 0.77 eV to 1.40 eV the crystal is hyperbolic: ε₁ is negative for one polarisation and positive for another, and in both larger in size than ε₂. The loss matters least at 0.96 eV, where ε is −45 + 27i at 56° from c and 19 + 11i along b. Its lower end is set by the positive ε₁, and just beyond it ε is 12 + 12i at 31° from a. Its upper end is set by the positive ε₁, and just beyond it ε is 24 + 24i along b."]}, "run_times": {"this_property": ["r²SCAN+rVV10 single point with independent-particle optics (7 atoms, 256 k-points, 69 empty bands, k·p interpolation between the k-points): 19 min on 16 vCPUs (Intel Xeon)."]}}